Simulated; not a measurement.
{"material": "amorphous SiO₂/largely crystalline HfO₂ with an oxide layer of 75% Lu and 25% Sc", "family": "dipole layers between amorphous silica and largely crystalline hafnia", "design": {"dopant": "Sc", "codopant": "Lu", "share": 75}, "added_cations_1e14_per_cm2": {"Lu": 5.44, "Sc": 1.81}, "method": "Learned potentials made this structure. NEP89 quenched the two films, and PET-MAD relaxed them, and then, with every mass set to 25 u, melted the middle of the stack at 5000 K, held it at 3200 K for 4.5 ps, cooled it to 1400 K in 9 ps and then to 100 K, and relaxed it. r²SCAN at 500 eV (PAW, Γ point, dipole correction) then relaxed it for up to 12 steps, towards 0.12 eV/Å. Atoms tagged 0 stayed where the potentials put them, and those tagged 2 moved as one body. The undoped stacks' and crystalline oxides' values were calculated beforehand in the DFT code, with the same PAW files. A threshold shift is the vacuum step of a blank, which is the same stack with a layer of HfO₂, less this stack's.", "check_against_measurements": "This method missed its check: for six elements, differences between mean shifts were 0.32 V off, where 0.25 was allowed and predicting no change gives 0.44. That supports a large change's direction, and not its size. The other quantities are unchecked. No measured shift was compared for Lu. Measured with Sc alone, in other stacks: −0.05 V for a whole film of its oxide, with fixed charge taken out (Adachi et al., ECS Transactions 11(4), 157, 2007).", "limits": "There is no silicon channel, gate metal or fixed charge, and the layer was put at the interface by hand. The potentials have no explicit long-range electrostatics. PET-MAD's energies favour large dipoles more than r²SCAN's do, so it probably exaggerates differences between layers. The slab's free faces can set its gap. The melt's height is fixed by an assumed volume for each oxide, which the added thickness mostly repeats.", "note": "This is one small glass. Its step scatters from glass to glass by 0.6 to 1.2 V, depending on the layer, so only the mean of many is a prediction. A state's shares are as the DFT code divides it among the atoms, and another division would give other shares.", "zero_of_the_shifts": "The blank only adds HfO₂ to HfO₂, which should shift nothing, yet its vacuum step lies 0.26 ± 0.05 V from that of the stack with no layer, for an unknown cause. So the zero of these shifts is unsure by about that much, and those from the blank were mostly more negative than the measured ones. This layer's mean shift is negative from the blank and positive from the stack with no layer, so the calculation doesn't show which way it moves a threshold.", "threshold_shift_of_all_cells_V": {"mean": -0.256, "standard_error": 0.078, "cells": 124, "mean_from_the_stack_with_no_layer": 0.012}, "r2SCAN": {"vacuum_step_hafnia_less_silica_eV": -1.52, "slab_gap_eV": 3.681, "highest_filled_state_shares": {"Si": 0.0, "O": 0.96, "Hf": 0.04, "Lu": 0.0, "Sc": 0.0}, "lowest_empty_state_shares": {"Si": 0.01, "O": 0.45, "Hf": 0.51, "Lu": 0.03, "Sc": 0.0}, "threshold_shift_V": 0.128, "largest_force_left_eV_per_angstrom": 0.097, "dopants": {"Lu": {"effective_coordination_number": 5.1, "oxygen_bond_angstrom": 2.198, "share_of_its_oxygens_on_Si": 0.37, "share_of_its_oxygens_on_Hf": 0.78}, "Sc": {"effective_coordination_number": 4.25, "oxygen_bond_angstrom": 2.04, "share_of_its_oxygens_on_Si": 0.7, "share_of_its_oxygens_on_Hf": 0.4}}, "Si_O_Si_bridges": 38, "oxygens_on_one_Si": 20, "O_O_bonds": 0}, "structure_from_the_learned_potentials": {"cell_angstrom": [10.5, 10.5, 29.0], "elements": "Si O O O O O O O O O Si Si O Si O O O O O Si O O Si Si Si O O Si O O O O O Si Si Si Si O O O Si O Si O O Si O Si O O O O O O O Si Si O O Si O Si Si O O Si O O O O O Si Hf Hf O Hf Hf O O O Hf O Hf O O O O O O O O O O O Hf Hf O O O O O O O O O O O Hf O O O Hf O Hf Hf O Hf O O Hf O Hf Hf O O Hf O O Hf O O Hf Hf O Hf O O O Hf O Hf O O Hf Lu O O Lu Sc O O O O Lu O O O Lu O Lu Lu O Sc O", "tags": "01001000000011111010000110011010001111010101011010101011001001100001111011121212221222222221112211222112122112121211121212221112211121211112122111111111111111111111", "positions_angstrom": [[1.001, 0.464, 6.307], [0.691, 9.165, 9.949], [0.733, 9.462, 5.681], [10.414, 1.648, 5.966], [0.397, 6.481, 9.917], [9.079, 9.995, 8.645], [3.467, 5.588, 7.52], [7.79, 6.24, 5.319], [2.524, 7.428, 5.694], [0.857, 7.606, 7.632], [3.625, 1.691, 6.771], [9.263, 5.832, 5.902], [2.228, 1.084, 16.053], [7.229, 0.03, 13.874], [4.912, 1.44, 10.503], [1.785, 1.472, 12.214], [8.345, 4.053, 12.561], [1.061, 4.887, 7.869], [7.89, 9.105, 13.494], [0.24, 6.236, 8.262], [2.949, 3.075, 7.258], [9.174, 3.035, 7.999], [0.988, 7.881, 6.03], [7.481, 3.624, 11.267], [5.446, 1.781, 11.997], [4.939, 6.402, 5.371], [7.831, 2.153, 5.941], [2.062, 9.893, 15.903], [0.298, 7.909, 12.28], [4.55, 7.909, 7.452], [7.932, 2.372, 10.293], [6.599, 3.22, 7.999], [0.977, 0.293, 7.913], [2.572, 4.368, 8.132], [1.397, 1.837, 17.284], [0.058, 10.448, 9.193], [7.966, 5.034, 13.845], [7.22, 9.045, 10.489], [10.41, 6.859, 5.31], [5.271, 8.213, 12.217], [3.802, 6.824, 6.486], [0.734, 9.407, 16.706], [9.294, 2.764, 6.375], [7.697, 4.68, 9.99], [5.089, 1.95, 6.103], [5.672, 8.452, 10.697], [2.813, 4.28, 9.711], [7.906, 3.385, 8.976], [4.348, 1.682, 13.139], [3.947, 0.714, 8.005], [4.623, 9.469, 9.953], [9.305, 6.053, 7.526], [0.063, 1.176, 10.203], [6.349, 5.993, 7.481], [6.008, 3.317, 11.856], [0.354, 1.956, 11.61], [7.565, 9.588, 8.975], [6.233, 4.165, 5.544], [2.44, 7.461, 11.223], [6.339, 5.727, 5.875], [6.504, 0.295, 8.749], [4.956, 0.398, 9.259], [0.937, 7.848, 10.777], [2.498, 0.951, 5.86], [7.126, 8.416, 7.956], [6.422, 2.822, 6.412], [9.533, 4.225, 5.65], [9.468, 5.194, 14.442], [5.641, 7.117, 9.764], [6.995, 4.185, 14.768], [6.668, 0.828, 12.584], [5.906, 7.376, 8.187], [1.617, 9.42, 19.126], [8.55, 0.295, 19.402], [0.487, 3.561, 11.332], [8.717, 6.963, 23.262], [6.975, 3.08, 18.478], [1.714, 8.217, 21.677], [3.49, 9.55, 19.946], [1.717, 0.243, 21.872], [3.466, 9.629, 22.161], [5.216, 8.217, 21.679], [2.577, 1.755, 13.979], [10.469, 5.813, 23.685], [3.466, 3.006, 23.632], [8.716, 5.491, 21.876], [10.466, 8.253, 23.634], [5.215, 2.967, 21.676], [6.962, 3.005, 23.631], [6.966, 8.256, 23.637], [3.468, 0.566, 23.686], [0.505, 5.356, 16.985], [3.488, 4.772, 20.046], [8.306, 10.034, 17.564], [3.467, 4.378, 22.161], [10.466, 9.628, 22.164], [10.365, 4.832, 19.784], [6.642, 1.152, 18.763], [10.467, 3.005, 23.63], [6.965, 0.566, 23.69], [1.717, 2.968, 21.676], [3.993, 7.583, 14.515], [1.759, 3.302, 17.909], [3.467, 5.816, 23.688], [1.503, 7.522, 18.446], [8.716, 8.218, 21.679], [5.218, 0.242, 21.872], [8.599, 5.954, 19.683], [8.338, 4.706, 17.963], [5.215, 5.492, 21.872], [4.292, 7.106, 18.713], [6.966, 9.628, 22.166], [0.992, 3.004, 14.374], [1.718, 6.963, 23.259], [5.24, 5.533, 19.613], [6.324, 2.42, 16.638], [10.107, 3.755, 18.042], [8.715, 0.241, 21.876], [6.05, 9.94, 14.951], [5.217, 1.713, 23.259], [7.065, 9.578, 20.092], [8.716, 1.714, 23.261], [5.216, 6.963, 23.262], [6.965, 5.816, 23.686], [5.742, 9.183, 17.591], [4.244, 7.502, 16.551], [5.431, 4.392, 18.024], [10.467, 0.566, 23.686], [1.718, 1.715, 23.259], [1.546, 0.775, 18.464], [10.314, 9.798, 19.95], [0.177, 7.404, 16.797], [6.965, 4.379, 22.161], [2.258, 5.64, 13.096], [10.467, 4.379, 22.16], [10.39, 2.198, 16.696], [6.763, 7.022, 19.343], [3.457, 3.44, 14.959], [6.717, 0.445, 16.689], [1.719, 5.493, 21.869], [2.35, 7.641, 13.321], [3.462, 8.256, 23.631], [8.716, 2.967, 21.677], [5.298, 8.77, 19.521], [2.204, 5.469, 18.535], [9.702, 1.594, 12.687], [7.012, 4.503, 20.086], [5.193, 4.161, 15.852], [1.75, 4.974, 11.163], [9.297, 7.268, 18.412], [1.055, 7.209, 14.9], [3.219, 9.224, 16.799], [6.07, 6.922, 16.005], [9.353, 7.525, 13.781], [2.198, 9.822, 14.294], [8.978, 7.773, 15.83], [3.297, 5.731, 16.602], [9.425, 2.633, 14.39], [8.002, 0.961, 14.99], [7.535, 7.875, 17.322], [1.769, 4.85, 15.038], [8.909, 2.278, 18.926], [6.057, 7.921, 13.957], [7.451, 6.495, 13.389]]}, "structure_after_r2SCAN": {"cell_angstrom": [10.5, 10.5, 29.0], "elements": "Si O O O O O O O O O Si Si O Si O O O O O Si O O Si Si Si O O Si O O O O O Si Si Si Si O O O Si O Si O O Si O Si O O O O O O O Si Si O O Si O Si Si O O Si O O O O O Si Hf Hf O Hf Hf O O O Hf O Hf O O O O O O O O O O O Hf Hf O O O O O O O O O O O Hf O O O Hf O Hf Hf O Hf O O Hf O Hf Hf O O Hf O O Hf O O Hf Hf O Hf O O O Hf O Hf O O Hf Lu O O Lu Sc O O O O Lu O O O Lu O Lu Lu O Sc O", "tags": "01001000000011111010000110011010001111010101011010101011001001100001111011121212221222222221112211222112122112121211121212221112211121211112122111111111111111111111", "positions_angstrom": [[1.001, 0.464, 6.307], [0.685, 9.19, 9.94], [0.733, 9.462, 5.681], [10.414, 1.648, 5.966], [0.372, 6.484, 9.908], [9.079, 9.995, 8.645], [3.467, 5.588, 7.52], [7.79, 6.24, 5.319], [2.524, 7.428, 5.694], [0.857, 7.606, 7.632], [3.625, 1.691, 6.771], [9.263, 5.832, 5.902], [2.071, 1.037, 15.963], [7.099, -0.06, 13.802], [4.839, 1.423, 10.479], [1.772, 1.593, 12.092], [8.266, 3.908, 12.595], [1.061, 4.887, 7.869], [7.782, 9.031, 13.431], [0.24, 6.236, 8.262], [2.949, 3.075, 7.258], [9.174, 3.035, 7.999], [0.988, 7.881, 6.03], [7.419, 3.561, 11.257], [5.366, 1.731, 11.974], [4.939, 6.402, 5.371], [7.831, 2.153, 5.941], [1.866, 9.855, 15.817], [0.197, 7.896, 12.218], [4.55, 7.909, 7.452], [7.89, 2.336, 10.27], [6.599, 3.22, 7.999], [0.977, 0.293, 7.913], [2.572, 4.368, 8.132], [1.223, 1.803, 17.176], [0.046, 10.457, 9.173], [7.892, 4.968, 13.826], [7.211, 9.03, 10.48], [10.41, 6.859, 5.31], [5.23, 8.189, 12.174], [3.802, 6.824, 6.486], [0.553, 9.39, 16.672], [9.294, 2.764, 6.375], [7.682, 4.656, 10.024], [5.089, 1.95, 6.103], [5.667, 8.434, 10.67], [2.771, 4.276, 9.719], [7.906, 3.385, 8.976], [4.287, 1.586, 13.133], [3.947, 0.714, 8.005], [4.626, 9.444, 9.918], [9.305, 6.053, 7.526], [0.017, 1.21, 10.139], [6.349, 5.993, 7.481], [5.941, 3.266, 11.849], [0.284, 1.97, 11.546], [7.565, 9.588, 8.975], [6.233, 4.165, 5.544], [2.4, 7.526, 11.224], [6.339, 5.727, 5.875], [6.504, 0.295, 8.749], [4.948, 0.381, 9.243], [0.897, 7.864, 10.749], [2.498, 0.951, 5.86], [7.126, 8.416, 7.956], [6.422, 2.822, 6.412], [9.533, 4.225, 5.65], [9.401, 5.162, 14.394], [5.647, 7.09, 9.757], [6.903, 4.181, 14.779], [6.593, 0.761, 12.509], [5.906, 7.376, 8.187], [1.372, 9.393, 18.968], [8.302, 0.222, 19.31], [0.288, 3.584, 11.28], [8.456, 6.79, 23.124], [6.758, 3.002, 18.326], [1.452, 8.044, 21.539], [3.236, 9.425, 19.819], [1.456, 0.07, 21.734], [3.205, 9.457, 22.023], [4.955, 8.045, 21.541], [2.475, 1.754, 13.904], [10.208, 5.64, 23.547], [3.205, 2.834, 23.494], [8.455, 5.318, 21.738], [10.205, 8.08, 23.496], [4.954, 2.794, 21.538], [6.701, 2.832, 23.493], [6.704, 8.083, 23.499], [3.206, 0.394, 23.548], [0.288, 5.318, 16.906], [3.251, 4.654, 19.916], [8.066, 9.944, 17.479], [3.205, 4.205, 22.023], [10.205, 9.455, 22.026], [10.099, 4.693, 19.703], [6.415, 1.083, 18.654], [10.206, 2.832, 23.492], [6.704, 0.393, 23.552], [1.456, 2.795, 21.538], [3.872, 7.573, 14.421], [1.588, 3.281, 17.746], [3.206, 5.643, 23.55], [1.3, 7.472, 18.329], [8.454, 8.045, 21.541], [4.957, 0.069, 21.734], [8.356, 5.861, 19.589], [8.124, 4.63, 17.839], [4.954, 5.319, 21.734], [4.048, 6.982, 18.59], [6.705, 9.455, 22.028], [0.836, 2.927, 14.305], [1.457, 6.79, 23.121], [5.003, 5.418, 19.504], [6.076, 2.334, 16.504], [9.891, 3.695, 17.94], [8.454, 0.068, 21.738], [5.9, 9.84, 14.843], [4.956, 1.54, 23.121], [6.805, 9.472, 19.955], [8.455, 1.541, 23.123], [4.955, 6.79, 23.124], [6.704, 5.644, 23.548], [5.507, 9.074, 17.469], [4.067, 7.451, 16.434], [5.192, 4.307, 17.901], [10.206, 0.393, 23.548], [1.456, 1.542, 23.121], [1.367, 0.774, 18.385], [10.068, 9.714, 19.807], [-0.032, 7.35, 16.724], [6.704, 4.206, 22.023], [2.068, 5.63, 13.042], [10.206, 4.206, 22.022], [10.209, 2.124, 16.594], [6.527, 6.907, 19.243], [3.284, 3.441, 14.803], [6.494, 0.363, 16.588], [1.458, 5.32, 21.731], [2.21, 7.637, 13.278], [3.201, 8.084, 23.493], [8.454, 2.794, 21.539], [5.038, 8.661, 19.395], [2.047, 5.432, 18.371], [9.683, 1.475, 12.629], [6.766, 4.372, 19.955], [5.014, 4.151, 15.734], [1.632, 4.93, 11.135], [9.086, 7.171, 18.34], [0.873, 7.201, 14.849], [3.027, 9.167, 16.688], [5.89, 6.815, 15.916], [9.253, 7.478, 13.71], [1.977, 9.756, 14.209], [8.779, 7.736, 15.749], [3.103, 5.682, 16.436], [9.287, 2.513, 14.309], [7.839, 0.874, 14.932], [7.34, 7.796, 17.245], [1.518, 4.815, 14.945], [8.684, 2.185, 18.762], [5.961, 7.817, 13.898], [7.376, 6.404, 13.298]]}, "run_times": ["melt and quench of 2 cells with the learned potential PET-MAD, 64 runs (164 atoms): 2,024 to 5,140 s each on 4 vCPUs (AMD EPYC, Intel Xeon).", "r²SCAN relaxation, 128 runs (164 atoms): 130 to 1,020 s each on 16 vCPUs (AMD EPYC, Intel Xeon).", "HSE06 single point, 4 runs (164 atoms): 425 to 596 s each on 16 vCPUs (AMD EPYC)."]}